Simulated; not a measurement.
{"formula": "NaInW2O8", "space_group": "P2/c", "property": "dielectric response", "method": {"name": "r²SCAN perturbation theory, at 0 K", "program": "dft", "known_error": "In our tests against measurements, in r²SCAN, electronic permittivities under 5, in transition metals' compounds, were typically 10% off (4 crystals), and static ones under 20 were 4% off (85, mostly measured at room temperature)."}, "notes": ["The indices and the reflectance, at normal incidence, hold well below the gap and above the vibrations, and the polarisability is by Clausius and Mossotti's relation. A single permittivity is a mean over directions, and the single index and the reflectance follow from the mean electronic permittivity. The principal indices are listed lowest first, and the birefringence is their spread.", "Tensors have x along a and y in the plane of a and b, and a Born tensor is that of the atom at its site's listed position, with a row for each direction of the field. An element's sites are numbered in the structure's order.", "The listed frequencies are harmonic, at Γ and transverse, with each degenerate set given once. Stability away from Γ wasn't calculated.", "The values leave out spin–orbit coupling.", "The remaining notes are on the crystal's structure and ground state.", "In a wide-gap oxide of Ti, V, Nb, Ta, Mo or W, the gap in r²SCAN is typically 0 to 15% below the measured edge of absorption, by our tests."], "structure": {"cell": {"a": 10.077, "b": 5.835, "c": 5.037, "beta": 90.96}, "sites": [["Na", "2e", 0, 0.1829, 0.25], ["In", "2f", 0.5, 0.1859, 0.25], ["W", "4g", 0.2545, 0.3213, 0.7529], ["O", "4g", 0.1405, 0.1298, 0.621], ["O", "4g", 0.1652, 0.4063, 0.059], ["O", "4g", 0.3663, 0.3949, 0.4506], ["O", "4g", 0.3823, 0.1237, 0.8959]], "relaxed_in": "r²SCAN", "starting_structure": "a measured one from the Crystallography Open Database"}, "values": {"static_permittivity": 11.8, "electronic_permittivity": 4.0, "ionic_permittivity": 7.84, "refractive_index": 2.0, "principal_refractive_indices": [1.878, 2.0, 2.116], "birefringence": 0.238, "reflectance_below_the_gap": 0.111, "electronic_polarisability_Å3_per_formula_unit": 17.7, "static_permittivity_tensor": [[8.28, 0, 0.92], [0, 11.9, 0], [0.92, 0, 15.4]], "electronic_permittivity_tensor": [[3.53, 0, 0.02], [0, 4.0, 0], [0.02, 0, 4.48]], "born_charges_e": [{"site": "Na", "mean": 1.42, "tensor": [[1.96, 0, 0.06], [0, 1.19, 0], [0.03, 0, 1.11]]}, {"site": "In", "mean": 3.58, "tensor": [[3.23, 0, 0.01], [0, 3.8, 0], [-0.04, 0, 3.72]]}, {"site": "W", "mean": 5.56, "tensor": [[4.18, -0.13, 0.08], [-0.98, 5.55, 0.13], [0.27, -0.78, 6.96]]}, {"site": "O1", "mean": -1.6, "tensor": [[-1.81, -0.82, -0.53], [-0.91, -1.79, -0.52], [-0.65, -0.35, -1.19]]}, {"site": "O2", "mean": -2.15, "tensor": [[-1.36, -0.11, 0.42], [-0.05, -1.87, -1.13], [0.54, -1.4, -3.22]]}, {"site": "O3", "mean": -2.13, "tensor": [[-1.63, 0.29, 0.62], [0.44, -1.79, 0.35], [0.83, 0.69, -2.99]]}, {"site": "O4", "mean": -2.18, "tensor": [[-1.98, 0.94, -0.63], [1.55, -2.59, 0.66], [-0.99, 0.56, -1.97]]}], "infrared_active_frequencies_cm-1": [87, 127, 137, 147, 168, 176, 183, 184, 213, 233, 239, 245, 264, 265, 278, 282, 328, 328, 374, 402, 436, 466, 493, 517, 520, 590, 596, 688, 709, 755, 792, 945, 962], "permittivity_that_each_adds": [0.35, 0.21, 0.19, 0.13, 0.31, 0.03, 0.17, 0.3, 0.21, 0.04, 0.62, 0.32, 0.03, 0.85, 1.03, 0.02, 0.18, 0.63, 0.03, 0.05, 0.33, 0.06, 0.12, 0.07, 0.33, 0.55, 0.27, 0.13, 0.01, 0.17, 0.02, 0.05, 0.05], "other_optical_frequencies_cm-1": [62, 67, 90, 117, 131, 151, 165, 168, 169, 193, 200, 202, 217, 245, 254, 265, 273, 288, 304, 326, 351, 369, 400, 424, 453, 469, 496, 544, 616, 643, 694, 717, 794, 830, 945, 991], "highest_polar_longitudinal_frequency_cm-1": 990}, "ground_state": {"method": "r²SCAN", "program": "dft", "energy_above_hull_meV_per_atom": 0, "magnetic_order": "none"}, "notes_on_the_results": {"notes": ["Of the 7.84 that the ions add to the mean permittivity, 1.03 comes from the vibration at 278 cm⁻¹ (kinetic energy 80% O and 14% W), 0.85 from that at 265 cm⁻¹ (67% O and 19% Na) and 0.63 from that at 328 cm⁻¹ (83% O and 17% W). The lowest vibration that adds 0.1 or more is at 87 cm⁻¹ (67% W and 20% In), and adds 0.35. The polar vibrations' mean frequency, weighted by what each adds and taken over inverse squares, is 219 cm⁻¹.", "The lowest optical vibration's kinetic energy is 70% W and 26% O, and the highest one's 92% O.", "The structure's symmetry forbids piezoelectricity."]}, "run_times": {"this_property": ["r²SCAN DFPT Γ-point phonons, permittivity and Born charges with their ground state (24 atoms, 36 k-points, further k-points of its own for the field's response): 63 s on 16 vCPUs (AMD EPYC)."]}}